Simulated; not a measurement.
{"formula": "NdSmO2(O2)", "space_group": "Cm", "property": "effective masses", "method": {"name": "r²SCAN without spin–orbit coupling or phonons, as the bare bands' conductivity masses, averaged over each edge's carriers at 300 K", "program": "Our DFT code and BoltzTraP2 26.3.1", "known_error": "We have no test with 4f electrons in the core, and in our tests against HSE06 with spin–orbit coupling, r²SCAN's mean masses were 8% off for the electrons of 12 semiconductors and 13% off for the holes of nine, which were mostly too light."}, "notes": ["A carrier's mass is the harmonic mean over directions.", "The distance to the next band is the least at one k-point, among the states within 0.1 eV of the edge.", "Real 4f levels, which are left out, can lie within the gap, and then take the place of a band edge.", "Coordinates of k are in the reciprocal axes of the conventional cell.", "The remaining notes are on the crystal's structure and ground state.", "Nd and Sm are calculated as trivalent, with their 4f electrons held in the core, so those moments and levels are left out. Their PAW files are pslibrary's, regenerated with an added f projector that was set by agreement with VASP.", "Sm's empty 4f level may really lie below the conduction band, and narrow the gap.", "The gap in r²SCAN is usually too narrow, unless a real 4f level lies inside it."], "values": {"electron_mass_mₑ": 0.99, "electron_masses_by_direction_mₑ": {"at 19° from a": 0.74, "along b": 0.78, "at 19° from the normal to the ab plane": 2.4}, "electron_density_of_states_mass_mₑ": 1.8, "effective_density_of_conduction_states_at_300_K_per_cm3": 6.2e+19, "conduction_bottom_at": "near k = (0.99, 0.32, −0.52)", "distance_to_the_next_conduction_band_eV": 0.55, "hole_mass_mₑ": 1.5, "hole_masses_by_direction_mₑ": {"along b": 0.93, "at 13° from the normal to the bc plane": 1.6, "at 13° from c": 3.8}, "hole_density_of_states_mass_mₑ": 3.2, "effective_density_of_valence_states_at_300_K_per_cm3": 1.4e+20, "valence_top_at": "zone-boundary point k = (0.5, 0.5, −0.5)", "distance_to_the_next_valence_band_eV": 0.46}, "structure": {"cell": {"a": 6.673, "b": 3.996, "c": 6.461, "beta": 97.97}, "sites": [["Nd", "2a", 0, 0, 0], ["Sm", "2a", 0.3964, 0, 0.4618], ["O", "2a", 0.0472, 0, 0.3773], ["O", "2a", 0.3512, 0, 0.0933], ["O", "2a", 0.62, 0, 0.7984], ["O", "2a", 0.7773, 0, 0.656]], "relaxed_in": "r²SCAN", "starting_structure": "a calculated one from the Alexandria database"}, "ground_state": {"method": "r²SCAN", "program": "our DFT code", "energy_above_hull_meV_per_atom": 2, "magnetic_order_without_4f_moments": "none"}, "run_times": {"this_property": ["Our DFT code, r²SCAN single point with band energies, 6 runs (6 atoms, 108 k-points): from 10 s (bands at 1 k-point) to 29 s (bands at 320 k-points) on 4 vCPUs (Intel Xeon), summing to 2.1 min.", "BoltzTraP2, band interpolation and Boltzmann transport (6 atoms, 4 bands, 691 irreducible k-points): 13 s on 4 vCPUs (Intel Xeon).", "Together these used 9.2 vCPU-minutes."]}}